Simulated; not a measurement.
{"formula": "Cs2Sb", "space_group": "Pnma", "property": "relaxed structure and ground state", "method": {"name": "MS2", "program": "VASP 6.6.1", "in_general": "The crystal is relaxed with density functional theory in VASP, a plane-wave PAW code, using MS2, a meta-GGA functional, with spin. DFT starts from a learned potential's guess (PET-MAD or PET-OMat) where that lies near the starting structure, and from the starting structure too where the guess goes far. A few collinear magnetic orders are tried wherever a moment survives, and the relaxation keeps the starting symmetry unless such an order lowers it. All this is at 0 K, for perfectly ordered crystals, without zero-point energy, spin–orbit coupling, a Hubbard U or long-range dispersion forces. VASP gives the energies, forces and stresses, and our own optimiser moves the atoms and the cell, with the stress corrected for the finite cutoff. In our tests, runs on one structure settled in states up to 0.17 eV per atom apart, and volumes were up to 8% too small."}, "caution": "Some of these results are doubtful; see the notes after them.", "structure": {"cell": {"a": 16.444, "b": 6.46, "c": 11.146}, "sites": [["Cs", "4c", 0.018, 0.25, 0.158], ["Cs", "4c", 0.2122, 0.25, 0.8912], ["Cs", "4c", 0.2618, 0.25, 0.2254], ["Cs", "4c", 0.444, 0.25, 0.9055], ["Sb", "4c", 0.1649, 0.25, 0.5473], ["Sb", "4c", 0.3415, 0.25, 0.5777]], "relaxed_in": "MS2", "starting_structure": "a measured one from the Crystallography Open Database", "before_relaxation": {"space_group": "Pnma", "cell": {"a": 15.985, "b": 6.319, "c": 10.995}, "sites": [["Cs", "4c", 0.0065, 0.25, 0.1743], ["Cs", "4c", 0.2044, 0.25, 0.9059], ["Cs", "4c", 0.2561, 0.25, 0.2398], ["Cs", "4c", 0.4393, 0.25, 0.9136], ["Sb", "4c", 0.1618, 0.25, 0.5629], ["Sb", "4c", 0.3436, 0.25, 0.5916]]}}, "values": {"volume_Å3_per_atom": 49.33, "density_g_per_cm3": 4.35, "formation_energy_eV_per_atom": -0.458, "band_gap_eV": 0.55, "least_direct_gap_eV": 0.59, "magnetic_order": "none"}, "measured": ["Measured at an unlisted temperature: a = 15.985 Å, b = 6.319 Å and c = 10.995 Å (Hirschle and Röhr, Zeitschrift für anorganische und allgemeine Chemie 626, 1992, 2000; COD 1526333). The relaxed volume is 6.6% larger. In the measured cell, the relaxed fractional coordinates put every atom within 0.26 Å of its measured place."], "notes_on_the_results": {"notes": ["Relaxed Cs₂Sb: space group Pnma, 24 atoms in the primitive cell, 49.33 Å³ per atom, 4.35 g/cm³", "Neighbours: Cs1 has 3 Sb (1 at 3.91 and 2 at 4.07 Å) and 10 Cs at 4.08 to 5.01 Å [1 more Sb at 4.97 Å]. Cs2 has 7 Cs (4 at 3.75 to 3.82, 1 at 4.36 and 2 at 5.01 Å) and 6 Sb at 3.91 to 4.19 Å. Cs3 has 6 Cs at 3.75 to 4.66 Å and 6 Sb at 3.93 to 4.14 Å. Cs4 has 4 Sb (1 at 3.67 and 3 at 4.02 Å) and 9 Cs (1 at 3.82 and 8 at 4.27 to 5.09 Å). Sb1 has 1 Sb at 2.92 Å and 9 Cs at 3.67 to 4.19 Å [1 more Cs at 4.97 Å]. Sb2 has 1 Sb at 2.92 Å and 10 Cs at 3.91 to 4.14 Å.", "DFT ends in this structure from a learned potential's guess. From the starting structure it ends in a similar one, which isn't clearly lower.", "Formation energy: −0.458 eV per atom, from bcc Cs (space group Im-3m) and rhombohedral Sb (space group R-3m).", "Magnetism: no moments survive from a start with parallel spins.", "Band gap (MS2): 0.55 eV, indirect, from a point near k = (0.33, 0.2, 0) to Γ. At their nearest, the two edges' k-points lie 0.23 Å⁻¹ apart. The least direct gap is 0.59 eV, at Γ. Here k is in the reciprocal axes of the conventional cell."]}, "run_times": {"this_calculation": ["VASP, MS2 single point, 2 runs (24 atoms, 6 k-points, spin-polarised, light settings): 28 to 33 min each on 4 vCPUs (Intel Xeon).", "The learned potential PET-OMat, finite-difference Hessian to precondition DFT's relaxation, 5 runs (24 atoms): 10 to 13 s each on 4 vCPUs (AMD EPYC), summing to 55 s.", "VASP, MS2 relaxation, 5 runs (24 atoms): from 42 min (12 k-points, 7 steps) to 61 min (24 k-points, 7 steps) on 16 vCPUs, summing to 4.6 h.", "VASP, MS2 single point with band energies (24 atoms, 24 k-points, bands at 89 k-points): 2.1 h on 16 vCPUs (AMD EPYC).", "Together these used 111 vCPU-hours."]}}